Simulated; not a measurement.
{"formula": "LiTlNpCl6", "space_group": "P-31c", "property": "a calculation that gave no result", "of": {"calculation": "the phonons' Boltzmann equation", "settings": {"functional": "r2SCAN", "temperature": 300, "grain": 100}}, "method": {"name": "the phonons' Boltzmann equation, for the crystal as relaxed in r²SCAN+rVV10", "program": "dft"}, "notes": ["The remaining notes are on the crystal's structure and ground state.", "A partly filled 5f shell has several states in r²SCAN, and a calculation can end in one that is up to 0.1 eV per atom above the lowest, with another gap and another ranking of the magnetic orders.", "The ground state's moments on neptunium are the spins alone, without the orbital moments that spin–orbit coupling brings. The real moments on neptunium, and their order, may be quite different, or they may vanish.", "r²SCAN puts the filled 5f levels of neptunium too high and the empty ones too low, so the real gap may be much wider than r²SCAN's, as it was by 1.5 to 2 eV in our tests of three dioxides.", "With spin–orbit coupling a gap in r²SCAN+rVV10 is usually too narrow, so it needn't be nearer the real one than the gap without.", "r²SCAN+rVV10 can choose the wrong magnetic order, or give one to a crystal that really has none."], "caution": "The crystal's structure or ground state is in some doubt; see the notes after the results.", "structure": {"cell": {"a": 6.699, "c": 13.656}, "sites": [["Li", "2c", "1/3", "2/3", 0.25], ["Tl", "2b", 0, 0, 0], ["Np", "2d", "2/3", "1/3", 0.25], ["Cl", "12i", -0.0049, 0.3671, 0.6413]], "relaxed_in": "r²SCAN+rVV10", "starting_structure": "a calculated one from the Alexandria database"}, "ground_state": {"method": "r²SCAN+rVV10", "program": "dft", "energy_above_hull_meV_per_atom": 16, "magnetic_order": "ferromagnetic", "kind_of_order_is_decided_in_this_method": false}, "notes_on_the_results": {"notes": ["The conductivity isn't settled, since in 4 of the 39 pairs of displaced supercells the electrons settled with other magnetic moments than the crystal's at rest.", "The remaining notes are on the crystal's structure and ground state.", "The magnetic order is undecided, since the lowest states are too close to rank with confidence.", "The gap depends on the order: in r²SCAN+rVV10 and on the same k-points, another state, with opposed spins and no net moment, has a gap that is 0.06 eV wider."]}, "run_times": {"this_calculation": ["Drawing of randomly displaced supercells: 1 s on 4 vCPUs (Intel Xeon).", "r²SCAN+rVV10 single point, 33 runs (spin-polarised): from 6.2 min (90 atoms, 4 k-points) to 42 min (72 atoms, 2×2×2 k-mesh) on 32 vCPUs, summing to 10 h.", "r²SCAN+rVV10 single point, 49 runs (spin-polarised): from 3.2 min (54 atoms, 2×2×2 k-mesh) to 52 min (90 atoms, 2×2×2 k-mesh) on 16 vCPUs, summing to 12 h.", "r²SCAN+rVV10 single point, with its SCF unconverged, 4 runs (spin-polarised): from 16 min to 61 min (both of those: 72 atoms, 6 k-points) on 16 vCPUs, summing to 2.1 h.", "Together these used 553 vCPU-hours."]}}